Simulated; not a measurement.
{"formula": "C2H4LiNaO5", "space_group": "P-1", "property": "effective masses", "method": {"name": "r²SCAN+rVV10 without spin–orbit coupling or phonons, as the bare bands' conductivity masses, averaged over each edge's carriers at 300 K", "program": "The DFT code and BoltzTraP2 26.3.1"}, "notes": ["A carrier's mass is the harmonic mean over directions.", "The distance to the next band is the least at one k-point, among the states within 0.1 eV of the edge.", "A density-of-states mass gives the effective density of states at 300 K, and can lie under the conductivity mass where a band isn't parabolic.", "Values are capped at 50 mₑ. A heavier mass is only rough, and the interpolation's noise can make it far too light.", "Coordinates of k are in the reciprocal axes of the conventional cell.", "The remaining notes are on the crystal's structure and ground state.", "The gap in r²SCAN+rVV10 is typically 20 to 30% too narrow, by our tests."], "caution": "Some of these results are doubtful; see the notes after them.", "structure": {"cell": {"a": 6.812, "b": 8.094, "c": 10.184, "alpha": 110.53, "beta": 96.58, "gamma": 91.93}, "sites": [["Na", "2i", 0.0967, 0.3531, 0.3503], ["Na", "2i", 0.4086, 0.6396, 0.647], ["Li", "2i", 0.2141, 0.9297, 0.8557], ["Li", "2i", 0.3229, 0.6287, 0.2029], ["H", "2i", 0.0393, 0.8888, 0.5053], ["H", "2i", 0.0696, 0.9326, 0.2618], ["H", "2i", 0.1322, 0.0341, 0.1647], ["H", "2i", 0.1321, 0.4702, 0.8761], ["H", "2i", 0.3068, 0.2939, 0.973], ["H", "2i", 0.3276, 0.0814, 0.4851], ["H", "2i", 0.4363, 0.0585, 0.7287], ["H", "2i", 0.4495, 0.0232, 0.1689], ["C", "2i", 0.0996, 0.7675, 0.4373], ["C", "2i", 0.2002, 0.6075, 0.9105], ["C", "2i", 0.2964, 0.2571, 0.0668], ["C", "2i", 0.3766, 0.2176, 0.5592], ["O", "2i", 0.041, 0.0346, 0.2326], ["O", "2i", 0.1271, 0.7601, 0.3155], ["O", "2i", 0.1336, 0.6511, 0.4898], ["O", "2i", 0.1833, 0.6793, 0.8177], ["O", "2i", 0.2667, 0.0946, 0.0456], ["O", "2i", 0.285, 0.6783, 0.034], ["O", "2i", 0.3157, 0.3792, 0.186], ["O", "2i", 0.3689, 0.3389, 0.5094], ["O", "2i", 0.4352, 0.9548, 0.7596], ["O", "2i", 0.4353, 0.237, 0.6857]], "relaxed_in": "r²SCAN+rVV10", "starting_structure": "a calculated one from the Materials Project"}, "values": {"electron_mass_mₑ": 3.6, "electron_masses_by_direction_mₑ": {"at 6° from a": 1.4, "at 5° from b": 11, "at 2° from the normal to the ab plane": "over 50"}, "electron_density_of_states_mass_mₑ": 5.6, "effective_density_of_conduction_states_at_300_K_per_cm3": 3.4e+20, "conduction_bottom_at": "zone-boundary point k = (0, 0.5, 0)", "distance_to_the_next_conduction_band_eV": 0.06, "hole_mass_mₑ": 22, "hole_masses_by_direction_mₑ": {"at 5° from b": 12, "at 14° from [101]": 33, "at 24° from [10−1]": 48}, "hole_density_of_states_mass_mₑ": 13, "effective_density_of_valence_states_at_300_K_per_cm3": 1.2e+21, "valence_top_at": "near k = (0.2, −0.12, 0.15)", "distance_to_the_next_valence_band_eV": 0.0}, "ground_state": {"method": "r²SCAN+rVV10", "program": "dft", "energy_above_hull_meV_per_atom": 85, "magnetic_order": "none"}, "notes_on_the_results": {"notes": ["Electrons, whose edge lies at the zone-boundary point k = (0, 0.5, 0): 1.36 mₑ at 6° from a, 11.4 at 5° from b and 130 at 2° from the normal to the ab plane, with a harmonic mean of 3.62. Their density-of-states mass, with all bands and valleys, is 5.64 mₑ. At the edge's own wavevector, the next band lies 0.26 eV higher. Among the states within 0.1 eV of the edge, that vertical distance falls to about 0.06 eV."], "on_the_method": {"known_error": "We have no test on bands as narrow as its electrons' and holes', whose masses depend strongly on the functional, and whose real carriers often hop as small polarons."}}, "run_times": {"this_property": ["r²SCAN+rVV10 single point with band energies, 6 runs (52 atoms, 24 k-points): from 8 s (bands at 1 k-point) to 61 s (bands at 320 k-points) on 16 vCPUs (AMD EPYC), summing to 3.7 min.", "BoltzTraP2, band interpolation and Boltzmann transport (52 atoms, 13 bands, 472 irreducible k-points): 9 s on 4 vCPUs (AMD EPYC).", "Together these used 60 vCPU-minutes."]}}